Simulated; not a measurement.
{"title": "HF breaking the Si–Ge dimer bond of (*Ge)(*GeH)(*Si)Si(OH), on Si₀.₅Ge₀.₅(100), with OH on each dimer's Si and H on its Ge, on alternate sides of the row, at site 2", "sort": "cleavage of a dimer bond", "process": "chemical etching, by neutral molecules or atoms in a vacuum, with no ions, light or solvent", "equation": "(*Ge)(*GeH)(*Si)Si(OH) + HF(g) → (*Ge)(*Si)SiF(OH) + *GeH₂", "notation": "A star marks an atom that is bound to the rest of the solid, a dot a dangling bond, and (g) one molecule or atom in the gas.", "surface": "Si₀.₅Ge₀.₅(100), with OH on each dimer's Si and H on its Ge, on alternate sides of the row.", "molecules": ["HF, hydrogen fluoride"], "series": [{"series": "A molecule breaks one of a surface atom's bonds (the proton's relay: none; the surface: Si₀.₅Ge₀.₅(100), with OH on each dimer's Si and H on its Ge, on alternate sides of the row; the site: 2; the bond: to *GeH (a dimer bond); the atom's end groups: (OH); the atom's bonds to the solid: 3)", "what_changes": "the etchant", "here": "HF"}, {"series": "A molecule breaks one of a surface atom's bonds (the etchant: HF; the surface: Si₀.₅Ge₀.₅(100), with OH on each dimer's Si and H on its Ge, on alternate sides of the row; the site: 2; the bond: to *GeH (a dimer bond); the atom's end groups: (OH); the atom's bonds to the solid: 3)", "what_changes": "the proton's relay", "here": "none"}, {"series": "A molecule breaks one of a surface atom's bonds (the etchant: HF; the proton's relay: none; the surface: Si₀.₅Ge₀.₅(100), with OH on each dimer's Si and H on its Ge, on alternate sides of the row; the site: 2; the atom's end groups: (OH); the atom's bonds to the solid: 3; the kind of bond: one to the solid)", "what_changes": "the bond", "here": "to *GeH (a dimer bond)"}, {"series": "A molecule breaks one of a surface atom's bonds (the etchant: HF; the proton's relay: none; the atom's end groups: (OH); the atom's bonds to the solid: 3; the kind of bond: one to the solid)", "what_changes": "the surface and its site, and where an atom has unlike bonds the one that breaks", "here": "Si₀.₅Ge₀.₅(100), with OH on each dimer's Si and H on its Ge, on alternate sides of the row; site 2; (*Ge)(*GeH)(*Si)Si(OH); bond to *GeH (a dimer bond)"}], "method": {"slab": "The slab was cut from the bulk crystal, with 7 atomic layers and an H-capped back. The lowest 2 layers and their H are held. The best arrangements from annealing with the learned potential PET-MAD-S were at most 0.01 eV lower in DFT. For this record DFT relaxed all but the 32 held atoms of the slab's 84 (Ge₂₈Si₂₈H₂₄O₄), in a periodic cell of 11.07 by 11.07 Å at 90° (1.22 nm²) that is 25 Å high. The cell's sides and the held atoms' places were set beforehand, with our DFT code, another plane-wave PAW code.", "dft": "Plane-wave PAW DFT in VASP 6.6.1, with a cutoff of 500 eV, a 2×2 mesh of k-points shifted from Γ by 0.5 and 0.5 of a step, Gaussian smearing of 0.01 eV and a dipole correction. Each gas is one molecule in a box, at the same cutoff. The PAW datasets are VASP's F_GW_new, Ge_GW, Ge_d, H_GW, O_GW_new and Si, whose projectors are applied in real space on slabs. Of an element's two, the one with the d shell as valence is for its atoms in the bonds that the search named, those that leave, those bound to N, O or F before the step, and a gas's. Structures were converged on r²SCAN+rVV10's own forces, to 0.03 eV/Å unless a doubt says otherwise, by our optimiser, in which a learned potential only chooses the next point. Each energy is then a single point from a fresh start, with its total moment held at a whole number. Where a closed shell on a slab had orbitals that polarise easily, or a narrow gap, a start with opposed moments was tried too, and a triplet if that won, if the gap was narrow or, in r²SCAN+rVV10, if one atom had filled and empty levels close together. A molecule with a small gap was tried at other total moments. Other methods began from r²SCAN+rVV10's moments, and on a slab kept an open shell's total. The lowest state is given, and that search can miss a lower one. The values in HSE06-D3(BJ), rev-vdW-DF2 and RPBE are such single points on r²SCAN+rVV10's structures, and not those methods' own minima or saddles. RPBE has no dispersion term, so can put a state that dispersion binds, as it does a large adsorbed molecule, far too high. Short launches in RPBE start each run, seed its spins, and print the charges of r²SCAN+rVV10's orbitals, which they then hold still. Their energies and forces, of which VASP can warn, aren't used. HSE06's exact exchange is on VASP's coarser grid (PRECFOCK = Fast), which by an estimate puts about 1% of such cases off by 0.02 to 0.05 eV, or over 10% of a small value.", "search": "Paths were searched with the potential PET-MAD (PET-MAD-S 1.6, learned from r²SCAN without spin), with D3(BJ) added. From 1 choice of reacting atoms it relaxed 179 poses with the bonds half made, tried to climb from 26 of them to saddles, and drove the bonds from 16 other starts, and found 38 paths, repeats included. 4 of the lowest paths were then tried in DFT. The record gives one that runs downhill from the gas if there is one, and otherwise the lowest, preferring those without side reactions. Each saddle has a negative curvature in DFT, and was followed down on both sides. A lower path, or another reaction altogether, may exist. Any barrier between the gas and the path's start wasn't searched for in DFT. Beside those counts, a second search from 37 new starts, with another learned potential, offered DFT one further path. The lowest product was also sought by a second search, from new starts. DFT also relaxed an adsorbed form that an earlier search had met on this surface, for this step or another. That gave the adsorbed complex.", "clusters": "A value “on a cluster” is the slab's in HSE06-D3(BJ), plus the named method's less HSE06-D3(BJ)'s on H15FGe5OSi4, which is cut from each structure around the reacting atoms, with H on its 12 cut bonds. A gas is its own cluster. Those runs are PySCF's, all-electron and scalar-relativistic (X2C), with density fitting and no counterpoise correction. The functionals are in x2c-TZVPPall with added diffuse functions, and the VV10 and rVV10 terms are evaluated on densities that were converged without them. Whatever the cluster leaves out, such as most of a molecule's binding by dispersion, stays the hybrid's. As a test of the cut, the change from r²SCAN+rVV10 to HSE06-D3(BJ) in the barrier differs by 0.00 eV between cluster and slab, or 0% of that value. In six steps of deposition, ωB97M-V's values on a cluster lay a mean 0.07 eV (6%) from its values on the whole slab in our DFT code, mostly binding more, and 0.19 eV (25%) for one adsorption.", "zero_point_terms": "They are harmonic, from the vibrations of 11 atoms at and around the reacting bonds, with all the others held. DFT's are from central differences of 0.03 Å, which soften the turning of an X–H, so that a free H₂'s or HF's reads up to about 200i cm⁻¹. "}, "known_errors": ["Where 17 saddles from the same search were set against experiments, mostly for small molecules on silicon and metals, r²SCAN+rVV10's energy from the gas was off by 0.38 eV on average (70% of their mean size), and too low in 16. Against seven measured activation energies of eliminations from silanes, halodisilanes and germanes in the gas, r²SCAN+rVV10 with zero-point terms was off by 0.18 eV on average (8%), and missed our mark on the changes between like reactions (0.28 eV off, or about 100% of their mean size). On those molecules ωB97M-V (7%) and CCSD(T) (5%) met our marks. The highest step of one atom's removal didn't predict the measured activation energies of eight whole etches of Si and SiO₂, and missed our mark. Three of those, all by halogens or their atoms, had a stage for which no path to a stable product was found, and the other five were off by 0.8 eV on average (about 80%). These checks, and any counts of repeated searches, are from calculations in our DFT code, another code. The quickest 26 of 28 steps that were searched afresh in both codes had the same sort of outcome, though in one a search found only a part of the path. Their r²SCAN+rVV10 barriers and other energies differed by a mean 0.018 eV (under 2%), and by at most 0.05 eV but for two reaction energies (0.13 and 0.28 eV), whose searches probably found different products. The other 2 weren't compared.", "In a random 44 steps with a whole barrier, a harder search from another seed moved that by a mean 0.04 eV (3%), and lowered no highest saddle by over 0.05 eV, but in two it found only a barrier 0.3 or 0.5 eV (5 or 48%) higher. Of eight with a partial or stray path, it lowered one by 1.05 eV (75% of those barriers' mean). Of 11 with no barrier, it gave a saddle in one. ", "Energies are electronic ones, extrapolated to no smearing, with no zero-point, thermal or entropy terms and no spin–orbit coupling. They hold for this slab and coverage, and the slab's size wasn't varied for this case."], "doubts": ["The alloy is one random arrangement, with each layer half Ge and every dimer Si–Ge, whereas Ge gathers at a real face."], "reacting_bonds": {"mechanism_searched": "The reacting Si atom gains F, and the Ge atom from which it parts gains H.", "site_and_mechanism": "directly", "bonds_to_form": ["Si49–F85", "Ge52–H86"], "bonds_to_break": ["F85–H86", "Si49–Ge52"]}, "outcome": "One saddle was found on the path.", "values": [{"quantity": "barrier", "definition": "The energy of the saddle less that of the adsorbed complex. The path itself starts 0.10 eV above the latter, and no barrier between those two was calculated.", "eV": {"r²SCAN+rVV10": 1.67, "HSE06-D3(BJ)": 1.77, "rev-vdW-DF2": 1.55, "RPBE": 1.62, "ωB97M-V on a cluster": 1.79}, "agreement": "The slab's 3 methods with dispersion span 0.22 eV, or 13% of r²SCAN+rVV10's value.", "zero_point_term_to_add_eV": {"r²SCAN+rVV10": -0.1}}, {"quantity": "saddle's energy from the gas", "definition": "The energy of the saddle less that of the reactants apart. It's negative where the saddle lies below the gas's level.", "eV": {"r²SCAN+rVV10": 0.94, "HSE06-D3(BJ)": 1.11, "rev-vdW-DF2": 0.86, "RPBE": 1.27, "ωB97M-V on a cluster": 1.11}, "agreement": "The slab's 3 methods with dispersion agree on the sign, and span 0.25 eV, or 27% of r²SCAN+rVV10's value. RPBE, without dispersion, has the same sign as r²SCAN+rVV10.", "zero_point_term_to_add_eV": {"r²SCAN+rVV10": -0.01}}, {"quantity": "reverse barrier", "definition": "The energy of the saddle less that of the path's end.", "eV": {"r²SCAN+rVV10": 2.45, "HSE06-D3(BJ)": 2.44, "rev-vdW-DF2": 2.2, "RPBE": 2.15, "ωB97M-V on a cluster": 2.65}, "agreement": "The slab's 3 methods with dispersion span 0.25 eV, or 10% of r²SCAN+rVV10's value.", "zero_point_term_to_add_eV": {"r²SCAN+rVV10": -0.04}}, {"quantity": "adsorption energy", "definition": "The energy of the adsorbed complex less that of the reactants apart. It's negative where the gas binds, before it reacts. Only places near the reacting sites were searched.", "eV": {"r²SCAN+rVV10": -0.73, "HSE06-D3(BJ)": -0.67, "rev-vdW-DF2": -0.69, "RPBE": -0.34, "ωB97M-V on a cluster": -0.67}, "agreement": "The slab's 3 methods with dispersion agree on the sign, and span 0.06 eV, or 8% of r²SCAN+rVV10's value. RPBE, without dispersion, has the same sign as r²SCAN+rVV10.", "zero_point_term_to_add_eV": {"r²SCAN+rVV10": 0.09}}, {"quantity": "reaction energy", "definition": "The energy of the path's end less that of the reactants apart. It's negative where the step releases energy. The product is the minimum in which this path ends, and may not be the lowest.", "eV": {"r²SCAN+rVV10": -1.52, "HSE06-D3(BJ)": -1.33, "rev-vdW-DF2": -1.34, "RPBE": -0.88, "ωB97M-V on a cluster": -1.54}, "agreement": "The slab's 3 methods with dispersion agree on the sign, and span 0.19 eV, or 12% of r²SCAN+rVV10's value. RPBE, without dispersion, has the same sign as r²SCAN+rVV10.", "zero_point_term_to_add_eV": {"r²SCAN+rVV10": 0.04}}], "rate_constants": {"about": "log₁₀ of rates in s⁻¹ over one saddle at one site, by harmonic transition-state theory. Each takes its method's energies, and r²SCAN+rVV10's quantum vibrations of the atoms that the zero-point terms cover, with those under 50 cm⁻¹ raised to that. The spread is that of the methods with dispersion. It isn't the whole error, since tunnelling, other paths, anharmonic motion and the other atoms' entropy are left out. None is given where a barrier is too low for the theory, or from a molecule that the method binds by under 3kT. They haven't been checked against measurements, and aren't rates of growth or etching.", "tables": [{"of": "From the gas over the saddle. It's for a free site and an ideal gas at 1 Torr, and holds while adsorbed molecules mostly desorb again. None is given where they would mostly fill the site.", "rates": [{"celsius": 250, "log10_per_second": {"r²SCAN+rVV10": -6.1, "HSE06-D3(BJ)": -7.8, "rev-vdW-DF2": -5.3, "RPBE": -9.3, "ωB97M-V on a cluster": -7.8}, "spread_in_decades": 2.5}, {"celsius": 600, "log10_per_second": {"r²SCAN+rVV10": -2.5, "HSE06-D3(BJ)": -3.5, "rev-vdW-DF2": -2.0, "RPBE": -4.4, "ωB97M-V on a cluster": -3.5}, "spread_in_decades": 1.5}]}, {"of": "From the adsorbed complex over the saddle. The molecule can desorb instead, so this doesn't rank gases by how readily they react.", "rates": [{"celsius": 25, "log10_per_second": {"r²SCAN+rVV10": -14.1, "HSE06-D3(BJ)": -15.9, "rev-vdW-DF2": -12.1, "RPBE": -13.2, "ωB97M-V on a cluster": -16.1}, "spread_in_decades": 4.0}, {"celsius": 250, "log10_per_second": {"r²SCAN+rVV10": -2.5, "HSE06-D3(BJ)": -3.5, "rev-vdW-DF2": -1.4, "RPBE": -2.0, "ωB97M-V on a cluster": -3.7}, "spread_in_decades": 2.3}, {"celsius": 600, "log10_per_second": {"r²SCAN+rVV10": 3.7, "HSE06-D3(BJ)": 3.0, "rev-vdW-DF2": 4.3, "RPBE": 4.0, "ωB97M-V on a cluster": 3.0}, "spread_in_decades": 1.3}]}, {"of": "Backwards from the path's end over the saddle.", "rates": [{"celsius": 25, "log10_per_second": {"r²SCAN+rVV10": -28.0, "HSE06-D3(BJ)": -27.8, "rev-vdW-DF2": -23.7, "RPBE": -22.9, "ωB97M-V on a cluster": -31.4}, "spread_in_decades": 7.7}, {"celsius": 250, "log10_per_second": {"r²SCAN+rVV10": -10.4, "HSE06-D3(BJ)": -10.3, "rev-vdW-DF2": -7.9, "RPBE": -7.5, "ωB97M-V on a cluster": -12.3}, "spread_in_decades": 4.4}, {"celsius": 600, "log10_per_second": {"r²SCAN+rVV10": -1.0, "HSE06-D3(BJ)": -0.9, "rev-vdW-DF2": 0.5, "RPBE": 0.8, "ωB97M-V on a cluster": -2.1}, "spread_in_decades": 2.6}]}]}, "notes": ["A separate search over sites and conformers found no product of this equation alone that lies more than 0.05 eV below this path's."], "states": {"about": "All of these are r²SCAN+rVV10's, unless a key names another method. An atom's number is its place in the cell, and a bonded neighbour is any atom within about 1.3 times the sum of the covalent radii, which at a saddle can be a mere contact. Energies count from the surface before the step, with any arriving gas far away. An imaginary wavenumber is from DFT's curvature along a direction that the optimiser's model gave, so its size is roughly a lower limit. Stiff vibrations are the harmonic ones above 1300 cm⁻¹, of the atoms around the reacting bonds alone. A slab's gap and edges are those of the whole thin slab at its k-points, surface states and underside included, so they aren't the material's own. Those points omit Γ, so they can overstate even the slab's gap, and serve only to compare states. Where a molecule has no bound empty level, its LUMO is a state of its box. The dipole is the whole cell's, and is positive where its positive end is on top. Bader's charges are left out where their basins were doubtful, and on a slab with covalent bonds between like atoms, where their signs can mislead. Hirshfeld's are on another scale, and are usually several times smaller. ", "in_order": [{"state": "the surface before the step", "is": "a minimum", "lengths_Å": {"Si49–Ge52": 2.46}, "stiff_vibrations_per_cm": [2042, 3799], "bonded_neighbours_Å": {"Si49": "O73 1.66, Si42 2.36, Ge41 2.40, Ge52 2.46", "Ge52": "H78 1.54, Ge44 2.44, Ge45 2.45, Si49 2.46"}, "hirshfeld_charges_e": {"Si49": 0.17, "Ge52": 0.04}, "gap_eV": {"r²SCAN+rVV10": 1.49, "HSE06-D3(BJ)": 1.89}, "band_edges_from_the_vacuum_eV": {"r²SCAN+rVV10": {"highest_filled": -4.72, "lowest_empty": -3.24}, "HSE06-D3(BJ)": {"highest_filled": -4.99, "lowest_empty": -3.1}}, "dipole_e_Å": 0.22}, {"state": "the arriving gas", "is": "a molecule of HF", "lengths_Å": {"F85–H86": 0.92}, "stiff_vibrations_per_cm": [4055], "bonded_neighbours_Å": {"F85": "H86 0.92", "H86": "F85 0.92"}, "hirshfeld_charges_e": {"F85": -0.22, "H86": 0.22}, "homo_lumo_gap_eV": {"r²SCAN+rVV10": 9.72, "HSE06-D3(BJ)": 10.73}}, {"state": "the adsorbed complex", "is": "a minimum off the path, the lowest that was found with the gas whole, which may lie at another site", "energy_eV": -0.73, "lengths_Å": {"F85–H86": 0.97, "H86–O76": 1.56, "F85–H74": 1.87}, "stiff_vibrations_per_cm": [2048, 3108, 3707], "bonded_neighbours_Å": {"H74": "O73 0.97", "O76": "H77 0.96, Si51 1.70", "F85": "H86 0.97", "H86": "F85 0.97"}, "hirshfeld_charges_e": {"H74": 0.13, "O76": -0.23, "F85": -0.19, "H86": 0.13}, "gap_eV": {"r²SCAN+rVV10": 1.49, "HSE06-D3(BJ)": 1.89}, "dipole_e_Å": 0.16}, {"state": "the path's start", "is": "a minimum", "energy_eV": -0.63, "lengths_Å": {"Si49–F85": 3.57, "Ge52–H86": 3.53, "F85–H86": 0.96, "Si49–Ge52": 2.46}}, {"state": "the saddle", "is": "a saddle", "energy_eV": 0.94, "lengths_Å": {"Si49–F85": 2.17, "Ge52–H86": 2.04, "F85–H86": 1.02, "Si49–Ge52": 3.16}, "angles_deg": {"H86–F85–Si49": 81, "Ge52–Si49–F85": 66, "F85–H86–Ge52": 168, "Si49–Ge52–H86": 45}, "imaginary_wavenumber_per_cm": 241, "stiff_vibrations_per_cm": [1966, 2259, 3772], "bonded_neighbours_Å": {"Si49": "O73 1.65, F85 2.17, Si42 2.35, Ge41 2.39", "Ge52": "H78 1.56, Ge44 2.44, Ge45 2.45", "F85": "H86 1.02, Si49 2.17", "H86": "F85 1.02"}, "hirshfeld_charges_e": {"Si49": 0.26, "Ge52": -0.01, "F85": -0.13, "H86": 0.08}, "gap_eV": {"r²SCAN+rVV10": 1.46, "HSE06-D3(BJ)": 1.87}, "dipole_e_Å": 0.18}, {"state": "the path's end", "is": "a minimum", "energy_eV": -1.52, "lengths_Å": {"Si49–F85": 1.61, "Ge52–H86": 1.53, "F85–H86": 2.43, "Si49–Ge52": 4.29}, "stiff_vibrations_per_cm": [2096, 2138, 3782], "bonded_neighbours_Å": {"Si49": "F85 1.61, O73 1.64, Si42 2.35, Ge41 2.39", "Ge52": "H86 1.53, H78 1.54, Ge44 2.43, Ge45 2.43", "F85": "Si49 1.61", "H86": "Ge52 1.53"}, "hirshfeld_charges_e": {"Si49": 0.31, "Ge52": 0.1, "F85": -0.19, "H86": -0.06}, "gap_eV": {"r²SCAN+rVV10": 1.55, "HSE06-D3(BJ)": 1.96}, "dipole_e_Å": 0.18}]}, "structures": {"about": "Positions in Å of the reacting groups and the atoms that hold them, with the vacuum along +z. The minima and saddles are r²SCAN+rVV10's. The slab is periodic in its plane, so two bonded atoms may be printed a cell apart.", "the path's start": "Ge41 4.22 4.10 14.01; Si42 6.97 6.83 13.85; Ge44 6.83 1.42 13.94; Ge45 9.64 4.22 13.85; Si49 6.09 5.08 15.18; Ge52 7.79 3.31 15.16; O73 5.72 5.49 16.73; H78 8.21 2.93 16.59; F85 8.40 5.49 17.86; H86 9.29 5.50 17.49", "the saddle": "Ge41 4.18 4.03 13.95; Si42 7.02 6.89 13.83; Ge44 6.85 1.43 13.96; Ge45 9.62 4.19 13.90; Si49 5.65 5.50 15.13; Ge52 7.84 3.23 15.27; O73 4.53 6.35 16.00; H78 8.55 2.52 16.47; F85 6.77 5.48 17.00; H86 7.20 4.69 16.54", "the path's end": "Ge41 4.17 4.10 13.98; Si42 6.97 6.90 13.85; Ge44 6.86 1.39 13.96; Ge45 9.67 4.21 13.87; Si49 5.51 5.65 15.20; Ge52 8.52 2.60 15.28; O73 4.46 6.63 16.01; H78 9.58 1.53 15.58; F85 6.37 4.86 16.31; H86 8.04 3.14 16.63"}, "run_times": ["search for the step's paths with the learned potential PET-MAD and D3(BJ) (86 atoms): 1,705 s on 16 vCPUs (AMD EPYC).", "starts for a second search with the learned potential PET-MAD and D3(BJ) (86 atoms): 273 s on 8 vCPUs (AMD EPYC).", "searches for saddles and their ends with a learned potential, and not DFT (86 atoms): 44 s on one shared H100.", "single points on a second search's paths with the learned potential PET-MAD and D3(BJ) (86 atoms): 37 s on 4 vCPUs (AMD EPYC).", "search for the lowest product with the learned potential PET-MAD and D3(BJ) (86 atoms): 186 s on 16 vCPUs (Intel Xeon).", "first guesses at the step's saddles with the learned potential PET-MAD and D3(BJ) (86 atoms): 211 s on 16 vCPUs (Intel Xeon).", "relaxations with a learned potential, and not DFT (86 atoms): 28 s on one shared H100.", "checks of the proposed structures with the learned potential PET-MAD and D3(BJ) (86 atoms): 16 s on 8 vCPUs (Intel Xeon).", "single points of a molecule or a capped cluster in HSE06-D3(BJ), ωB97M-V, r²SCAN+rVV10, in a triple-zeta basis, in PySCF, 4 runs (24 to 26 atoms): 296 to 393 s each on 16 vCPUs (AMD EPYC, Intel Xeon).", "single points of a molecule or a capped cluster in HSE06-D3(BJ), ωB97M-V, r²SCAN+rVV10, in a triple-zeta basis, in PySCF (2 atoms): 10 s on 8 vCPUs (AMD EPYC)."]}